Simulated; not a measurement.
{"defect": "a vacancy of O", "passivant": "Cl", "place": "0.7 Å into the orthorhombic HfO₂ from interface 1, orthorhombic HfO₂(100) under amorphous SiO₂", "stack": "orthorhombic HfO₂(100) on amorphous SiO₂", "series": ["the passivants of one O vacancy (at O137, a vacancy of O) in a stack of orthorhombic HfO₂(100) on amorphous SiO₂, by the passivant", "Cl, at the vacancy that O137 leaves in a stack of orthorhombic HfO₂(100) on amorphous SiO₂, and in stacks of the same bonding, by the share of Zr among Hf and Zr"], "model": "The clean cell has 261 atoms and is 11.3 × 11.3 Å in the plane. It repeats 13 Å of orthorhombic HfO₂ and 13 Å of amorphous SiO₂, with no vacuum. The periodic stack has 13 Å of orthorhombic HfO₂(100), at its own lattice, and 13 Å of amorphous SiO₂, with two abrupt interfaces and no hydrogen. The crystal's longest axis is normal to the interfaces, so it is polarised along them, and not across them. The glass was melted and quenched between the crystal's faces, with springs to keep the crystal whole, on the learned potential NEP89, and then annealed on the learned potential PET-MAD, while a restraint kept the layers from polarising along the normal. This one was chosen from 8 that r²SCAN relaxed, by their energies, gaps, built-in fields and odd coordinations. r²SCAN aged it by keeping whichever of 210 local disturbances lowered it, and relaxed its atoms and its period. It is one model of many possible local structures.", "method": "Plane-wave PAW DFT in our DFT code, with waves that fade out about a cutoff of 510 eV and end at 561, the one k-point (¼, ¼, ¼) and 0.01 eV of Gaussian smearing. The meta-GGA r²SCAN and the screened hybrid HSE06 each relaxed all the atoms, at a fixed lattice. The learned potential PET-MAD, which knows no charge, relaxed 34 starts of the bare defect and 46 with the passivant, and proposed their forms. Rough neutral single points, and then the relaxed states' orbitals, suggested which charges could be stable with the Fermi level between about -0.6 and 6.9 eV on HSE06's scale below. No charge past ±4 was tried, nor past ±2 in a cell that differs from the clean one only by an O atom or an added H. r²SCAN relaxed the likeliest forms, and any that were built by rule, with the charge +2, +1 or 0 when bare and +4, +3, +2, +1, 0, −1, −2 or −3 with the passivant. In each charge that the bare defect or the passivated one held, it also relaxed any new form among the lowest two that another learned potential found from those forms and 32 or more distortions. For the bare and the passivated defect that search had two rounds, whose starts and forms are counted together, repeats included. The second had more and other distortions, and handed up to twice as many forms to r²SCAN. HSE06 relaxed the lowest of them, and further starts. Each charge's lowest state was then solved again with a free spin and a search for lower electronic states. A charge counts only if it stays at the defect, and its periodic images are removed by this study's own solution of Komsa and Pasquarello's model for layered dielectrics. The single points are only of the charges that HSE06 holds. So small a cell can't show a shallow level. A layer's band edges are calculated apart, in the same functional on a k-mesh, and lined up by the potential at its inner atoms. They are the bulk material's, and lack a thin layer's confinement, though a monolayer's are those of the lone sheet. A crystal's have r²SCAN's shift from spin–orbit coupling, which nothing else has, and a glass's lie in the tails of its bands. No energy has vibrations or temperature.", "known_errors": "Against 10 measured activation energies of H₂'s reaction with dangling bonds and of the H's loss, with zero-point terms, HSE06 was 0.35 eV off on average (16% of their size). That missed our marks, but beat predicting no change between like cases. The others' mean misses were: HISS 0.36 eV (17%), r²SCAN 0.39 eV (18%). At the Si and Ge of a channel, its barriers counted from H₂ in the gas were on average 0.33 eV too low (21%), and its energies to free an H atom 0.48 eV too high (18%). Some of the measured barriers count from H₂ dissolved in the oxide, which could move that first error by 0.1 eV (6%) either way. Those are all in Si, SiGe, SiC or SiO₂, and no other material's, passivant's or step's energy was checked. r²SCAN's anharmonic X–H stretches were on average 2.6% from 12 measured ones, some of them on free surfaces. That failed our check, as it did no better between like cases than predicting no change. Against 10 measured levels of dangling bonds at Si and SiC under SiO₂, HSE06 was 0.58 eV off on average (28% of the gap). That failed our check, as it did no better between like cases than predicting no change. On Si its +1/0 levels were on average 0.31 eV too low (28%), and its 0/−1 levels 0.13 eV too high (12%). On SiC those of a C adatom over a second-layer C, which may not be the measured centre, were 2.01 eV too high (62%). Against 46 measured levels of main-group defects in bulk crystals, placed in the middle of such stacks' channels, HSE06 gave a value for 43, and was 0.13 eV off on average (7% of the gap). That missed our marks, but beat predicting no change between like cases. Against 24 measured levels of transition metals placed likewise, HSE06 was 0.18 eV off on average (13% of the gap). That passed our check. Against 9 measured levels in insulators, which are less surely assigned, HSE06 gave a value for 7, and was 0.54 eV off on average (8% of the insulator's calculated gap), mostly too low. That missed our marks, but beat predicting no change between like cases. Against 36 measured valence offsets at insulators, HSE06 was 0.73 eV off on average (36% of their size), mostly too low. That missed our marks, but beat predicting no change between like cases. HSE06's isotropic hyperfine couplings were a median of 22% from 9 measured ones. That missed our marks, but beat predicting no change between like cases. This stack's HSE06 barrier for holes from orthorhombic HfO₂ into amorphous SiO₂, as a mean over its interfaces, is 0.52 eV (52%) under the median of 2 laboratories' measurements. A 4×4 k-mesh moved r²SCAN's formation energies of seven defects by up to 0.03 eV (about 1%) in a stack on Si that is 12 Å wide, and a Si vacancy's by 0.18 eV (about 5%) in one of 11 Å. The search for forms had one round unless the method says two, and it can miss a lower one, above all in a glass. After one round, a harder search put some charge over 0.1 eV lower in r²SCAN in 18 of 70 random defects, by 0.55 eV on average (19% of those formation energies) and up to 1.3. After two, a third round did so in 8 of 50 others, by 0.47 eV on average (23% of those formation energies) and up to 1.0. A state with fewer than two unpaired electrons had our DFT code's light search for lower electronic states, and its standard one lowered none of 180 such states. In 139 defects, VASP's r²SCAN levels on the same structures differed by 0.02 eV on average (0.8% of the first layer's HSE06 gap). In 73 cases drawn at random, a wider search from another seed found a passivated form over 0.1 eV lower in r²SCAN for 21, by up to 3.44 eV (74% of its binding energy). In 69 cases, VASP's r²SCAN binding energy on the same structures differed by 0.03 eV on average (0.5%).", "conventions": "Edges, levels and orbitals count from each functional's own valence edge of orthorhombic HfO₂, where that layer comes nearest to the bare defect. A built-in field makes that edge vary with depth, which moves any energy that changes the charge. A binding energy is what it takes to remove the passivant, and a reaction energy is negative where passivation gives energy off. An energy at an edge or at mid-gap has the Fermi level there in orthorhombic HfO₂, and each defect in its lowest held charge. Atoms keep their numbers in the clean stack, added ones follow those, and z runs across the layers. Each near atom is at its periodic image nearest the defect, so a bond may cross the cell's edge. An IAO charge is an atom's charge in our DFT code's intrinsic atomic orbitals.", "band_edges_eV": {"HSE06": {"orthorhombic HfO₂": {"valence": 0.0, "conduction": 6.03}, "amorphous SiO₂": {"valence": -0.56, "conduction": 6.91}}, "HISS": {"orthorhombic HfO₂": {"valence": 0.0, "conduction": 6.91}, "amorphous SiO₂": {"valence": -0.61, "conduction": 7.94}}, "TASK": {"orthorhombic HfO₂": {"valence": 0.0, "conduction": 5.81}, "amorphous SiO₂": {"valence": -0.56, "conduction": 7.94}}, "r²SCAN": {"orthorhombic HfO₂": {"valence": 0.0, "conduction": 4.89}, "amorphous SiO₂": {"valence": -0.49, "conduction": 5.87}}, "G₀W₀ from HSE06, in the bulk crystal, on HSE06's scale, with no like correction to the defect's levels": {"known_error": "G₀W₀'s edges aren't shown to be better than the hybrids'. It has no vertex terms or vibrations, its gap of Si is 1.41 eV, or 26% over the 1.12 measured at room temperature, and a start from r²SCAN made seven crystals' gaps 6 to 15% narrower.", "orthorhombic HfO₂": {"valence": -0.82, "conduction": 6.08}}}, "binding_energy_eV": {"against a free Cl atom": {"with both in charge +1": {"HSE06": 3.25, "HISS": 3.32, "r²SCAN": 3.49}, "with both in charge 0": {"HSE06": 2.55, "HISS": 2.55, "r²SCAN": 2.89}, "at the valence edge": {"HSE06": -1.19, "HISS": -1.75, "r²SCAN": -0.1}, "at mid-gap": {"HSE06": 1.82, "HISS": 1.71, "r²SCAN": 2.35}, "at the conduction edge": {"r²SCAN": 3.13}}}, "reaction_energy_at_mid-gap_eV": {"exchanging atoms with Cl₂ molecules": {"HSE06": -0.52, "HISS": -0.5, "r²SCAN": -1.05}, "from HCl, giving off 1/2 H₂": {"HSE06": 0.46, "HISS": 0.52, "r²SCAN": -0.08}}, "effect on the gap of orthorhombic HfO₂": {"bare, it has a deep level in the gap; with the passivant, it has a deep level in the gap": ["HSE06", "HISS", "TASK", "r²SCAN"]}, "lowest_held_charges_as_the_Fermi_level_rises_through_that_gap": {"bare": {"HSE06": ["+2", "+1", "0"], "HISS": ["+2", "+1", "0"], "TASK": ["+2", "+1", "0"]}, "passivated": {"HSE06": ["+1", "−1"], "HISS": ["+1", "−1"], "TASK": ["+1", "−1"], "r²SCAN": ["+1", "−1"]}}, "charge_transition_levels_eV": {"bare": {"+2/+1": {"HSE06": 4.44, "HISS": 5.06, "TASK": 3.93, "r²SCAN": 3.59}, "+1/0": {"HSE06": 4.89, "HISS": 5.6, "TASK": 4.51, "r²SCAN": 4.13}}, "passivated": {"+1/0, which are never the lowest together in HSE06": {"HSE06": 5.59, "HISS": 6.37, "TASK": 5.29, "r²SCAN": 4.74}, "+1/−1": {"HSE06": 5.51, "HISS": 6.28, "TASK": 5.11, "r²SCAN": 4.69}, "0/−1, which are never the lowest together in HSE06": {"HSE06": 5.42, "HISS": 6.19, "TASK": 4.94, "r²SCAN": 4.65}}}, "agreement_of_the_functionals": {"spread_of_the_binding_energy_at_mid-gap": "0.64 eV, or 35% of HSE06's binding energy", "all_give_the_reaction_with_the_elements_one_sign": true}, "bare_at_mid-gap_in_HSE06": [{"charge": "+2", "net_spin_moment_mu_B": 0, "atoms": [{"atom": "Hf45", "bonds_angstrom": {"O100": 2.029, "O117": 2.047, "O101": 2.052, "O127": 2.081, "O134": 2.117, "O225": 2.155}, "iao_charge": 1.57, "iao_charge_in_the_clean_stack": 1.51}, {"atom": "Hf49", "bonds_angstrom": {"O229": 1.969, "O132": 2.06, "O126": 2.065, "O115": 2.111, "O106": 2.311, "O250": 2.401, "O205": 2.557}, "iao_charge": 1.62, "iao_charge_in_the_clean_stack": 1.63}], "distances_across_the_defect_angstrom": {"Hf45–Hf49": 3.92}, "new_bonds_angstrom": {"Hf49–O106": 2.31, "Hf49–O250": 2.4}, "largest_move_of_a_host_atom_angstrom": {"within 5 Å": 0.89, "beyond": 0.26}, "localised_orbitals": [{"eV": 5.54, "spin": "both", "filling": 0.0, "share_on_the_near_atoms": 0.71, "largest_shares": {"Hf45": 0.35, "O229": 0.08, "O127": 0.07}}], "included_correction_for_periodic_images_eV": 0.16}], "passivated_in_HSE06": [{"charge": "+1", "net_spin_moment_mu_B": 0, "atoms": [{"atom": "Cl262", "bonds_angstrom": {"Hf45": 2.389, "Hf49": 2.524, "Hf50": 2.824}, "bond_angles_degrees": [91.2, 108.7, 145.5], "iao_charge": -0.13}], "new_bonds_angstrom": {"Hf45–Cl262": 2.39, "Hf49–O106": 2.46, "Hf49–O250": 2.35, "Hf49–Cl262": 2.52, "Hf50–Cl262": 2.82}, "largest_move_of_a_host_atom_angstrom": {"within 5 Å": 0.39, "beyond": 0.19}, "included_correction_for_periodic_images_eV": 0.03, "near_atoms_angstrom": {"Cl262": [0.04, -0.01, 0.0], "Hf45": [-1.93, 0.73, -1.13], "Hf49": [1.8, 1.79, -0.16], "O229": [1.01, 1.81, 1.7], "O196": [1.27, -2.32, 0.47], "O127": [-1.88, -1.44, -1.4], "O115": [2.06, 0.26, -1.86], "Hf50": [-0.59, -2.71, -0.56], "Si159": [0.53, -1.97, 1.96], "O135": [-0.95, -2.27, 1.42], "O244": [-1.41, 0.74, 2.37], "Si176": [0.17, 0.9, 2.73], "O100": [-0.63, 0.79, -2.72], "O205": [2.82, -0.23, 0.75], "O138": [0.77, -0.62, 2.78], "O225": [-2.08, 2.26, 0.42], "O105": [0.9, -2.12, -2.13]}}, {"charge": "0", "net_spin_moment_mu_B": 1, "atoms": [{"atom": "Cl262", "bonds_angstrom": {"Hf45": 2.413, "Hf49": 2.528, "Hf50": 2.831}, "bond_angles_degrees": [88.8, 110.5, 144.1], "iao_charge": -0.15}, {"atom": "Hf45", "bonds_angstrom": {"O117": 2.079, "O101": 2.083, "O100": 2.103, "O127": 2.118, "O134": 2.16, "O225": 2.328, "Cl262": 2.413}, "iao_charge": 1.23, "iao_charge_in_the_clean_stack": 1.51}, {"atom": "Hf36", "bonds_angstrom": {"O84": 2.073, "O127": 2.101, "O77": 2.113, "O120": 2.212, "O92": 2.214, "O67": 2.217, "O101": 2.227}, "iao_charge": 1.4, "iao_charge_in_the_clean_stack": 1.55}], "new_bonds_angstrom": {"Hf45–Cl262": 2.41, "Hf49–O106": 2.46, "Hf49–O250": 2.41, "Hf49–Cl262": 2.53, "Hf50–Cl262": 2.83}, "largest_move_of_a_host_atom_angstrom": {"within 5 Å": 0.38, "beyond": 0.16}, "hirshfeld_spins": {"Hf45": 0.3, "Hf36": 0.26, "Hf31": 0.08, "O101": 0.06}, "hyperfine_couplings_MHz": [{"atom": "O100", "isotope": "O-17", "isotropic": -14.3, "principal_values": [-25.8, -8.7, -8.3]}, {"atom": "O101", "isotope": "O-17", "isotropic": -6.7, "principal_values": [-22.5, 0.8, 1.8]}, {"atom": "Hf36", "isotope": "Hf-177", "isotropic": 3.8, "principal_values": [-8.0, -1.9, 21.2]}, {"atom": "Hf47", "isotope": "Hf-177", "isotropic": 17.2, "principal_values": [15.4, 17.6, 18.7]}], "localised_orbitals": [{"eV": 4.73, "spin": "up", "filling": 1.0, "share_on_the_near_atoms": 0.4, "largest_shares": {"Hf45": 0.24, "Hf36": 0.21, "O101": 0.1, "O100": 0.08}}], "included_correction_for_periodic_images_eV": 0.0}, {"charge": "−1", "net_spin_moment_mu_B": 0, "atoms": [{"atom": "Cl262", "bonds_angstrom": {"Hf45": 2.396, "Hf49": 2.576, "Hf50": 2.821}, "bond_angles_degrees": [85.9, 108.0, 144.0], "iao_charge": -0.15}, {"atom": "Hf34", "bonds_angstrom": {"O100": 2.022, "O84": 2.054, "O55": 2.076, "O105": 2.126, "O70": 2.244, "O73": 2.259}, "iao_charge": 1.37, "iao_charge_in_the_clean_stack": 1.55}, {"atom": "O115", "bonds_angstrom": {"Hf43": 2.025, "Hf49": 2.08, "Hf38": 2.163}, "bond_angles_degrees": [105.8, 120.8, 122.0], "iao_charge": -0.77, "iao_charge_in_the_clean_stack": -0.8}, {"atom": "Hf45", "bonds_angstrom": {"O100": 2.046, "O101": 2.054, "O117": 2.079, "O127": 2.173, "O134": 2.23, "Cl262": 2.396}, "iao_charge": 1.04, "iao_charge_in_the_clean_stack": 1.51}, {"atom": "O225", "bonds_angstrom": {"Si177": 1.592, "Hf46": 2.0}, "bond_angles_degrees": [130.7], "iao_charge": -0.87, "iao_charge_in_the_clean_stack": -0.85}, {"atom": "Hf46", "bonds_angstrom": {"O243": 1.933, "O225": 2.0, "O117": 2.041, "O121": 2.081, "O233": 2.121, "O103": 2.577}, "iao_charge": 1.57, "iao_charge_in_the_clean_stack": 1.56}, {"atom": "O98", "bonds_angstrom": {"Hf31": 2.055, "Hf37": 2.103, "Hf42": 2.199}, "bond_angles_degrees": [104.8, 127.4, 127.7], "iao_charge": -0.78, "iao_charge_in_the_clean_stack": -0.8}, {"atom": "Hf49", "bonds_angstrom": {"O229": 2.037, "O126": 2.043, "O132": 2.069, "O115": 2.08, "O250": 2.431, "O106": 2.509, "Cl262": 2.576}, "iao_charge": 1.58, "iao_charge_in_the_clean_stack": 1.63}], "new_bonds_angstrom": {"Hf41–O127": 2.82, "Hf45–Cl262": 2.4, "Hf49–O106": 2.51, "Hf49–O250": 2.43, "Hf49–Cl262": 2.58, "Hf50–Cl262": 2.82}, "broken_bonds_angstrom": {"Hf34–O115": 3.1, "Hf45–O225": 3.2, "Hf46–O98": 2.84, "Hf49–O205": 2.88}, "largest_move_of_a_host_atom_angstrom": {"within 5 Å": 0.55, "beyond": 0.24}, "localised_orbitals": [{"eV": 4.17, "spin": "both", "filling": 1.0, "share_on_the_near_atoms": 0.42, "largest_shares": {"Hf45": 0.26, "Hf36": 0.19, "Hf34": 0.13, "O100": 0.08}}], "included_correction_for_periodic_images_eV": 0.04}], "higher_forms_with_the_passivant": {"charge +1": {"r²SCAN": [{"eV_higher": 0.64, "net_spin_moment_mu_B": 0, "new_bonds_angstrom": {"Hf41–O127": 2.49, "Hf45–O135": 2.03, "Hf45–O190": 2.16, "Hf45–O244": 1.95, "Hf45–Cl262": 2.5, "Hf49–Cl262": 2.65, "Hf50–Cl262": 2.89, "Si177–O243": 1.64}, "broken_bonds_angstrom": {"Hf45–O100": 4.62, "Hf45–O101": 3.69, "Hf45–O117": 4.58, "Hf45–O225": 3.74, "Hf46–O98": 2.93, "Si177–O244": 2.97}}]}}, "charges_tried_and_not_held_with_the_passivant": {"r²SCAN": {"+4": "a hole lay in the stack's own filled states, wholly or in part", "+3": "a hole lay in the stack's own filled states, wholly or in part", "+2": "the charge or a change of bonds went elsewhere in the stack", "−2": "an electron lay in the stack's own empty states, wholly or in part", "−3": "an electron lay in the stack's own empty states, wholly or in part"}}, "run_times": ["r²SCAN relaxation in our DFT code (261 atoms): 95 s on 16 vCPUs (AMD EPYC).", "search of the defect's forms with the learned potential PET-MAD, 4 runs (260 to 261 atoms): 170 to 449 s each on 16 vCPUs (AMD EPYC).", "r²SCAN single point with a search for lower states in our DFT code (261 atoms): 261 s on 16 vCPUs (AMD EPYC).", "r²SCAN rough single points on the proposed forms in our DFT code, 4 runs (260 to 261 atoms): 97 to 279 s each on 16 vCPUs (AMD EPYC, AMD EPYC 9755).", "r²SCAN relaxation in our DFT code, 28 runs (260 to 261 atoms): 13 to 55 s each on one H100.", "relaxations with a learned potential, and not DFT, 12 runs (260 to 261 atoms): 4 to 19 s each on one shared H100.", "r²SCAN single point with a search for lower states in our DFT code, 6 runs (260 to 261 atoms): 18 to 30 s each on one H100.", "HSE06 relaxation in our DFT code (261 atoms): 481 s on 32 vCPUs (AMD EPYC).", "HSE06 single point with a search for lower states in our DFT code (261 atoms): 63 s on one H200.", "HSE06 relaxation in our DFT code, 7 runs (260 to 261 atoms): 20 to 70 s each on one H100.", "HSE06 single point with a search for lower states in our DFT code, 6 runs (260 to 261 atoms): 58 to 76 s each on one H100.", "HISS single point with a search for lower states in our DFT code, 6 runs (260 to 261 atoms): 71 to 95 s each on one H100.", "HISS single point with a search for lower states in our DFT code (261 atoms): 75 s on one H200.", "TASK single point with a search for lower states in our DFT code, 6 runs (260 to 261 atoms): 18 to 32 s each on one H100.", "TASK single point with a search for lower states in our DFT code (261 atoms): 414 s on 16 vCPUs (AMD EPYC)."]}